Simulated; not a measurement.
{"formula": "YFe2GeC", "space_group": "Cmcm", "property": "altermagnetism and spin splitting", "method": {"name": "r²SCAN", "program": "dft", "known_error": "Its classing of a given order agreed with a second analysis for all 137 antiferromagnets in our tests, so it is as sure as the calculated order and structure."}, "notes": ["The remaining notes are on the crystal's structure and ground state.", "r²SCAN puts the magnetic metals Cr, Fe and Co too low in energy beside many of their compounds, so one that has been made can seem unstable, most of all where that element is among its competing phases.", "r²SCAN can give a metal moments that are too large, or that the real one lacks, and can choose the wrong order."], "structure": {"cell": {"a": 3.629, "b": 10.86, "c": 7.202}, "sites": [["Y", "4c", 0, 0.4609, 0.25], ["Fe", "8f", 0, 0.1637, 0.0523], ["Ge", "4c", 0, 0.7349, 0.25], ["C", "4a", 0, 0, 0]], "relaxed_in": "r²SCAN", "starting_structure": "a calculated one from the Alexandria database"}, "values": {"is_altermagnet": false, "largest_spin_moment_within_a_sphere_μB": 1.99, "best_other_order_less_best_altermagnet_meV_per_magnetic_atom": -182}, "ground_state": {"method": "r²SCAN", "program": "dft", "energy_above_hull_meV_per_atom": 33, "magnetic_order": "antiferromagnetic"}, "notes_on_the_results": {"notes": ["In the calculated order, spins are parallel out to 2.85 Å, and opposed in 1/3 of the Fe–Fe pairs at 3.63 Å and in none at 4.36 Å. The real crystal's pattern can be another.", "It isn't an altermagnet, since a translation takes one spin's atoms to the other's, which makes the two spins' bands the same at every k-point. Of the orders that were searched, the best altermagnet lies 182 meV per Fe higher. That compares the best order of each sort on the structure and k-points of the search's rougher runs, and so leaves out what each gains by relaxing."]}}